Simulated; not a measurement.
{"film": "amorphous In–Ga–Zn oxide (In:Ga:Zn = 1:4:1)", "defect": "an oxygen vacancy", "method": "Plane-wave PAW DFT in VASP 6.6.1, with the potentials In_d, Ga_d_GW, Zn, O and H, at 450 eV, in a periodic amorphous cell of about 72 metal atoms, made self-consistent at the one k-point (¼, ¼, ¼). Each run begins with a rough one in PBEsol, which in a charged cell gives a BRMIX warning, as it starts from neutral atoms. Every run is a single point at a structure that r²SCAN relaxed in our DFT code, in a cell that a learned potential had quenched. A defect's structure is a minimum from a search about one site. It needn't be the lowest there, nor its charge the stable one. The cell has one defect for about 100 O, and a uniform background cancels any charge. Its O are matched to the perfect film's by the least movement, which also names any vacant site, and a distance from the defect is from the nearest of that site and its H. r²SCAN and LAK are meta-GGAs, and HSE06 is a screened hybrid. A shift is a core electron's binding energy, as XPS sees it, less its element's mean in the perfect cell. An initial-state shift has no hole, and is that of the depth of r²SCAN's 1s level, for the metals too. A shift with the hole comes from the cost in total energy of taking an electron from one atom's O 1s, In 3d, Ga 2p or Zn 2p shell and out of the cell, while the valence electrons relax, without spin, and the atoms and the other core electrons are held. That cost less the 1s level's depth is set against its mean over eight O, or two atoms of that metal, drawn at random from the perfect cell, and the difference is added to the initial-state shift. A defect's cell is aligned with the perfect one on the levels of the half of the atoms that lie furthest from the defect. The atoms described are any hydroxyl's O, the nearest metal to any H on metal and, where electrons are trapped, the nearby metal or pair of metals whose spheres gain most s electrons in r²SCAN. Beside an H, those must also match the metals that hold the electrons in our DFT code. If that leaves no O or no metal, the most changed one is added, which is that within 4 Å whose 1s level the defect moves most, up or down. In, Ga and Zn count as bonded to O within 2.65, 2.35 and 2.5 Å, and to H within 2.45, 2.2 and 2.25, and H to O within 1.3.", "film's_making": "The film is modelled by 8 cubic, periodic and stoichiometric cells of 174 atoms, with no surface and no hydrogen of their own. A learned potential cooled each from a melt, at 10 K/ps from 1,900 to 700 K, at no pressure. r²SCAN relaxed the cells to zero pressure, though a cube keeps a shear stress of about 1 GPa, and aged them: it put a vacancy (neutral, and +2) or a proton at each O, or a hydride beside each metal atom, relaxed, undid that and relaxed again, and kept any form that was over 0.04 eV lower with no O–O or metal–metal bond. A wider search can still find lower ones. A sputtered or ALD film isn't made so, and its structure may differ.", "known_errors": "An initial-state shift can have the wrong sign beside a defect: in our first 450 or so defects, r²SCAN's hole added 0.4 to 1.0 eV at a hydroxyl, and took 0.3 to 1.0 eV from a metal with trapped electrons, 0.2 ± 0.1 from a hydride's metal and 0.1 ± 0.2 from an O beside a vacancy. Beside a charged defect that was alone, with no free carriers, the shifts would be roughly 0.2 eV higher for each positive charge and lower for each negative one, which can be 100% of them, and that isn't added. The few drawn atoms leave the zero of the shifts with a hole unsure by about 0.04 eV, or 8% of a shift of 0.5 eV. In five defects' cells, a cutoff of 600 eV or four k-points moved r²SCAN's shifts by at most 0.01 eV, or 2% of their mean size. Between gases, such shifts were within about 5% of those of PySCF with all electrons, though each metal had only two or three gases. No larger cell was tried, and no second code has repeated a film.", "lab_check": "Against hydroxyls' measured O 1s shifts in eight crystalline hydroxides and oxyhydroxides, r²SCAN's were 14% (0.16 eV) off on average, mostly too small, which passes our bar of 25%. LAK's and HSE06's were 12% off. In amorphous InGaZnO₄, ZnGa₂O₄ and ZnAl₂O₄, seven separations of O 1s from a metal's line, less the same in that metal's own oxide, were 92% (0.23 eV) off in r²SCAN, which misses that bar, though the sources themselves scatter by 0.1 to 0.3 eV. The shifts of metal–metal bonds in GaSe and InSe had the right sign and were 33% too small, but are too few for a test. No shift at a vacancy or a hydride was checked.", "series": "XPS shifts: oxygen vacancies in amorphous In–Ga–Zn oxide (In:Ga:Zn = 1:4:1)", "cell": {"name": "cell 5, site 133", "atoms_with_no_defect": "In12 Ga48 Zn12 O102", "side_Å": 12.86, "film's_density_g/cm³": 5.53}, "charge": "0", "metals_about_the_vacant_site_in_the_perfect_film": "Ga3Zn", "atoms_within_4_Å_of_the_defect_or_described_below,_by_their_numbers_in_this_cell,_xyz_in_Å": "the vacant site: 0.00 0.00 0.00; Ga 59: 1.23 0.44 -0.53; Ga 55: 0.18 -0.12 1.76; O 159: -2.02 -0.51 1.15; Ga 29: -2.25 0.85 -0.02; Zn 60: -0.82 -0.98 -2.19; O 122: -1.78 0.55 -1.80; O 171: 1.09 -0.32 -2.34; O 124: -1.25 2.43 0.23; O 81: 1.69 2.24 -0.82; O 169: 2.81 -0.71 -0.52; O 163: 0.29 1.63 2.49; O 84: 1.74 -1.12 2.32; O 92: 0.14 -3.13 1.07; O 111: -0.60 -0.91 3.35; Ga 51: 3.19 -1.30 1.22; Ga 46: -0.38 3.22 1.70; O 165: -0.57 -2.91 -2.16; Ga 20: 2.45 -1.69 -2.33; Zn 70: 0.75 -3.69 -0.65; Zn 66: 0.53 -2.60 2.99", "atoms": [{"line": "O 1s of atom 81", "is": "the most changed O within 4 Å", "neighbours_(and_how_many_O_each_metal_has)": "Ga at 1.88 Å (3 O), Zn at 1.92 Å (4 O), In at 2.09 Å (5 O)", "from_the_defect_Å": 2.92, "in_the_perfect_film": "Ga at 1.80 Å (4 O), Zn at 1.94 Å (4 O), In at 2.09 Å (5 O)", "moved_from_there_Å": 0.19, "initial-state_shift_in_r²SCAN_eV": -0.27, "of_which_the_change_from_the_perfect_film_eV": -0.34, "shift_with_the_hole_eV": {"r²SCAN": -0.5, "LAK": -0.52, "HSE06": -0.54}}, {"line": "Ga 2p of atom 59", "is": "a metal with a share of the trapped electrons", "neighbours": "O at 1.88, 1.94 and 1.96 Å; nearest metal Ga at 2.59 Å", "from_the_defect_Å": 1.41, "in_the_perfect_film": "O at 1.80, 1.85, 1.86 and 1.89 Å; nearest metal Zn at 2.82 Å", "moved_from_there_Å": 0.45, "s_electrons_gained_in_r²SCAN": 0.1, "initial-state_shift_in_r²SCAN_eV": -0.2, "of_which_the_change_from_the_perfect_film_eV": -0.12, "shift_with_the_hole_eV": {"r²SCAN": -0.74, "LAK": -0.77, "HSE06": -0.81}}, {"line": "Ga 2p of atom 55", "is": "a metal with a share of the trapped electrons", "neighbours": "O at 1.91, 1.93, 1.93 and 2.32 Å; nearest metal Ga at 2.59 Å", "from_the_defect_Å": 1.78, "in_the_perfect_film": "O at 1.88, 1.90, 1.90, 1.90 and 2.16 Å; nearest metal Zn at 2.72 Å", "moved_from_there_Å": 0.26, "s_electrons_gained_in_r²SCAN": 0.08, "initial-state_shift_in_r²SCAN_eV": -0.26, "of_which_the_change_from_the_perfect_film_eV": 0.15, "shift_with_the_hole_eV": {"r²SCAN": -0.76, "LAK": -0.78, "HSE06": -0.83}}], "other_atoms_within_4_Å": {"columns": "the atom (and its neighbours), its distance from the defect in Å, its initial-state shift in r²SCAN, and the change in that from the perfect film, in eV", "rows": ["O 159 (Ga3) 2.38 0.03 0.16", "Ga 29 (4 O, was 5 O) 2.40 0.06 0.10", "Zn 60 (5 O) 2.54 0.46 0.15", "O 122 (Ga2Zn) 2.59 0.15 0.24", "O 171 (InGa2Zn) 2.60 0.06 -0.06", "O 124 (InGa2) 2.74 -0.19 -0.03", "O 169 (InGa3) 2.94 -0.29 -0.18", "O 163 (InGa2) 2.99 -0.17 -0.06", "O 84 (Ga2Zn) 3.11 -0.84 -0.02", "O 92 (GaZn2) 3.31 -0.84 0.00", "O 111 (Ga2Zn) 3.52 -0.66 -0.06", "Ga 51 (4 O) 3.65 -0.59 -0.08", "Ga 46 (5 O) 3.66 -0.33 -0.06", "O 165 (Ga2Zn2) 3.67 0.55 0.02", "Ga 20 (5 O) 3.78 -0.08 -0.10", "Zn 70 (4 O) 3.83 0.20 -0.05", "Zn 66 (5 O) 3.99 -0.49 -0.08"]}, "initial-state_shifts_in_r²SCAN_of_the_cell's_101_O": {"mean_change_from_the_perfect_film_of_the_11_within_4_Å_eV": -0.03, "greatest_eV": {"here": 1.21, "at_the_same_sites_in_the_perfect_film": 1.21}, "number_over_+0.8_eV": {"here": 4, "at_the_same_sites_in_the_perfect_film": 3}}, "mean_seconds_for_one_hole_on_16_vCPUs,_with_the_last_two_starting_from_r²SCAN's_orbitals": {"the start in PBEsol": 283, "r²SCAN": 450, "LAK": 493, "HSE06": 3337}, "run_times": ["r²SCAN ground state, with core levels and field gradients, in VASP, 2 runs (173 to 174 atoms): 490 to 711 s each on 16 vCPUs (AMD EPYC, Intel Xeon).", "single points with a core hole in r²SCAN, then LAK, then HSE06, in VASP, 3 runs (173 atoms): 3,746 to 5,755 s each on 16 vCPUs (AMD EPYC, Intel Xeon).", "LAK ground state, with core levels and field gradients, in VASP (173 atoms): 862 s on 16 vCPUs (AMD EPYC).", "HSE06 ground state, with core levels and field gradients, in VASP (173 atoms): 3,511 s on 16 vCPUs (AMD EPYC)."]}